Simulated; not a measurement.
{"formula": "AlSnBrCl4", "space_group": "C2/m", "property": "phonon spectrum", "method": {"name": "harmonic phonons by finite displacements in r²SCAN+rVV10", "program": "Our DFT code for the forces and phonopy 4.13 for the interpolation, with our own scripts for the force constants and sums", "known_error": "In our tests of r²SCAN, 11 of 136 crystals with a measured structure had an imaginary mode, and in 7 crystals whose lowest mode was at 20i to 73i cm⁻¹, VASP's lay within 9 cm⁻¹ of it."}, "notes": ["The force constants are from frozen waves at 6 distinct wavevectors, on a superlattice that is at least 14 Å across.", "The LO–TO splitting is from Born charges and ε∞ found by perturbation theory in our DFT code with r²SCAN.", "The optical frequencies at Γ are without the shift of the longitudinal modes.", "The zone's boundary is listed only where a wave doubles the cell.", "The dispersion's lines are in the reciprocal axes of the conventional cell, and run from Γ up to the wave that doubles the primitive cell. A point with * is interpolated, which is least sure for the lowest branches, and can make a real mode imaginary. At ζ = 0 the longitudinal modes have their shift for that direction.", "A negative frequency is an imaginary one.", "Wavevectors q are in the reciprocal axes of the conventional cell.", "The values leave out spin–orbit coupling.", "The remaining notes are on the crystal's structure and ground state.", "The gap of a halide in r²SCAN+rVV10 is typically 25 to 35% too narrow, by our tests."], "caution": "Some of these results are doubtful; see the notes after them.", "structure": {"cell": {"a": 11.639, "b": 9.03, "c": 9.526, "beta": 114.49}, "sites": [["Al", "4i", 0.1404, 0, 0.3371], ["Sn", "4i", 0.4381, 0, 0.7635], ["Br", "4i", 0.3317, 0, 0.9689], ["Cl", "4i", 0.1589, 0, 0.571], ["Cl", "4i", 0.3286, 0, 0.3531], ["Cl", "8j", 0.0284, 0.1843, 0.2075]], "relaxed_in": "r²SCAN+rVV10", "starting_structure": "a calculated one from the Alexandria database"}, "values": {"has_imaginary_modes": true, "most_imaginary_frequency_cm-1": -37, "most_imaginary_at": "q = (1, 0, 1/2)", "highest_frequency_cm-1": 536, "optical_frequencies_at_gamma_cm-1": [-37, -25, -22, 24, 27, 36, 36, 48, 54, 56, 64, 68, 88, 90, 92, 97, 100, 103, 108, 122, 122, 148, 149, 163, 163, 169, 173, 182, 187, 204, 213, 350, 351, 442, 445, 485, 486, 507, 507], "highest_longitudinal_frequency_at_gamma_cm-1": 536, "frequencies_at_zone_boundary_cm-1": {"q = (1, 0, 1/2)": [-37, -22, -16, 3, 25, 25, 29, 29, 35, 43, 49, 50, 55, 64, 67, 86, 89, 92, 94, 101, 102, 108, 117, 132, 146, 156, 163, 166, 168, 169, 172, 194, 211, 211, 350, 351, 442, 446, 480, 490, 515, 517], "q = (0, 0, 1/2)": [-35, -23, -22, 7, 14, 23, 27, 30, 46, 48, 49, 54, 56, 57, 62, 86, 94, 95, 100, 100, 102, 107, 120, 147, 151, 153, 161, 166, 171, 176, 178, 188, 209, 214, 350, 350, 440, 448, 485, 493, 505, 528], "q = (1, 0, 0)": [-33, -22, -21, -13, 21, 21, 28, 29, 31, 36, 49, 52, 54, 58, 62, 89, 90, 91, 96, 102, 105, 107, 122, 137, 143, 150, 160, 163, 171, 174, 179, 189, 211, 211, 350, 350, 441, 448, 477, 494, 510, 529], "q = (1/2, 1/2, 1/2)": [-32, -18, 5, 7, 20, 31, 36, 40, 45, 49, 54, 56, 57, 73, 76, 88, 92, 95, 96, 105, 113, 118, 125, 137, 151, 152, 160, 168, 168, 176, 184, 188, 210, 211, 346, 347, 456, 466, 481, 494, 504, 510], "q = (1/2, 1/2, 0)": [-30, -21, -13, 18, 19, 21, 36, 37, 41, 48, 50, 56, 59, 70, 81, 86, 89, 94, 97, 110, 112, 121, 125, 142, 143, 157, 165, 166, 169, 171, 178, 189, 206, 217, 346, 347, 455, 469, 481, 488, 500, 520]}, "dispersion_cm-1": {"(ζ, 0, 0)": {"ζ = 0": [-37, -25, -21, 0, 0, 0, 24, 27, 36, 36, 48, 54, 56, 64, 70, 88, 90, 97, 97, 100, 103, 108, 122, 134, 148, 157, 163, 164, 169, 173, 187, 187, 209, 213, 350, 351, 442, 445, 485, 486, 507, 535], "ζ = 1/2*": [-35, -24, -22, -8, 15, 17, 28, 29, 37, 41, 48, 51, 54, 55, 71, 85, 88, 90, 97, 101, 107, 107, 122, 141, 146, 152, 161, 165, 170, 171, 175, 193, 210, 212, 349, 351, 442, 446, 479, 492, 507, 533], "ζ = 1": [-33, -22, -21, -13, 21, 21, 28, 29, 31, 36, 49, 52, 54, 58, 62, 89, 90, 91, 96, 102, 105, 107, 122, 137, 143, 150, 160, 163, 171, 174, 179, 189, 211, 211, 350, 350, 441, 448, 477, 494, 510, 529]}, "(0, ζ, 0)": {"ζ = 0": [-37, -25, -21, 0, 0, 0, 24, 30, 36, 36, 48, 54, 57, 64, 68, 88, 90, 92, 99, 100, 103, 122, 122, 148, 149, 157, 163, 166, 169, 173, 182, 187, 204, 213, 350, 351, 442, 485, 486, 493, 507, 507], "ζ = 1/2*": [-30, -19, -17, 17, 18, 19, 27, 36, 43, 47, 52, 57, 59, 73, 80, 89, 89, 97, 97, 109, 110, 122, 129, 133, 148, 150, 163, 168, 168, 177, 182, 187, 206, 217, 346, 348, 454, 479, 482, 490, 503, 511], "ζ = 1": [-33, -22, -21, -13, 21, 21, 28, 29, 31, 36, 49, 52, 54, 58, 62, 89, 90, 91, 96, 102, 105, 107, 122, 137, 143, 150, 160, 163, 171, 174, 179, 189, 211, 211, 350, 350, 441, 448, 477, 494, 510, 529]}, "(0, 0, ζ)": {"ζ = 0": [-37, -25, -21, 0, 0, 0, 24, 27, 36, 37, 48, 54, 56, 64, 78, 88, 90, 94, 97, 100, 103, 108, 122, 148, 148, 156, 163, 163, 169, 173, 187, 188, 209, 213, 350, 351, 442, 445, 486, 493, 507, 527], "ζ = 1/4*": [-36, -24, -22, -8, 13, 21, 26, 28, 38, 42, 48, 55, 56, 57, 72, 87, 91, 97, 97, 101, 102, 108, 121, 147, 149, 155, 162, 164, 170, 174, 183, 189, 209, 213, 350, 351, 441, 447, 485, 493, 506, 527], "ζ = 1/2": [-35, -23, -22, 7, 14, 23, 27, 30, 46, 48, 49, 54, 56, 57, 62, 86, 94, 95, 100, 100, 102, 107, 120, 147, 151, 153, 161, 166, 171, 176, 178, 188, 209, 214, 350, 350, 440, 448, 485, 493, 505, 528]}}, "density_of_states": {"bin_width_cm-1": 40, "percent_of_modes": [13, 16, 17, 9, 14, 5, 0, 0, 5, 0, 0, 5, 8, 1], "percent_imaginary": 7.5}, "mean_frequency_cm-1": null, "zero_point_energy_meV_per_atom": null, "vibrational_entropy_J_per_K_mol_atoms": null, "isochoric_heat_capacity_J_per_K_mol_atoms": null}, "ground_state": {"method": "r²SCAN+rVV10", "program": "our DFT code", "energy_above_hull_meV_per_atom": 44, "magnetic_order": "none"}, "notes_on_the_results": {"notes": ["There are imaginary modes at 6 of the 6 wavevectors that were calculated. The lowest calculated mode is 37i cm⁻¹ at q = (1, 0, 1/2). It has 92% of its kinetic energy on Cl. Cl moves furthest. So the crystal would distort at 0 K, unless zero-point motion prevents it. Heat can make such a structure stable, which harmonic phonons can't show.", "The sums over the modes don't count as values, since they need every mode to be real. With every imaginary mode, which is 7.5% of all, taken as a real one of the same size, the sums over the zone give a mean frequency of 164 cm⁻¹, a zero-point energy of 30.5 meV per atom, and at 298 K an entropy of 43.2 and a heat capacity of 22.9 J/(K·mol of atoms). The lowest gap in the spectrum runs from 196 to 204 cm⁻¹."]}, "run_times": {"this_property": ["Our DFT code, r²SCAN+rVV10 single point (14 atoms, 32 k-points): 28 s on 4 vCPUs (Intel Xeon).", "Our DFT code, r²SCAN+rVV10 single point, 107 runs: from 5 s (14 atoms, 32 k-points) to 44 s (28 atoms, 16 k-points) on 16 vCPUs, summing to 32 min.", "Our DFT code, r²SCAN DFPT permittivity and Born charges with their ground state (14 atoms, 18 k-points, 48-point k-mesh for the density and further k-points of its own for the field's response): 40 s on 16 vCPUs (Intel Xeon).", "phonopy, phonon spectrum and thermal properties from given force constants (14 atoms): 8 s on 4 vCPUs (Intel Xeon).", "phonopy, phonon density of states from given force constants (14 atoms): 4 s on 4 vCPUs (Intel Xeon).", "phonopy, phonon dispersion from given force constants (14 atoms): 3 s on 4 vCPUs (Intel Xeon).", "Together these used 8.7 vCPU-hours."]}}